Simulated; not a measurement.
{"formula": "La2TiPd4Sb3", "space_group": "P-4m2", "property": "orbital make-up of the electronic states", "method": {"name": "r²SCAN, with Löwdin's projections of the states", "program": "our DFT code", "known_error": "In our tests on 61 crystals, our DFT code and VASP agreed within 0.05 eV on a centre and 1 point on a share nine times in ten, but another choice of orbitals often changes a share by 10 to 60% of itself, and typically moves a centre by 0.1 eV, or by 0.3 for an early metal's d and 0.7 for a metal's p."}, "notes": ["Our DFT code projects the states on free atoms' orbitals, made orthogonal by Löwdin's method, and our own script averages over energy, so counts and shares are approximate.", "A shell's centre is the mean energy of the middle 80% of its filled states, over all its element's atoms, and its marks are the means around their 10% and 90% points. Its count includes its share of the bonds, so a formally empty shell has one too.", "Energies are from the Fermi level, and states are counted down to −12 eV, or −17 for La 5d, Ti 3d, Sb 5s and Sb 5p. A shell may have gaps between its marks, so its centre is a mean and needn't be a level. Weight in a distant band can pull a mark far out, and the centre too.", "Densities of states are of both spins, and are converged to about 5%, except beside narrow peaks and in dips. Those at the Fermi level are averaged over about 0.1 eV, so beside a steep edge they take in its tail.", "The rest of the states lies in shells that aren't named, such as most elements' outer s, or in no orbital, as between the atoms. Most metals' empty p shells aren't projected on, so their neighbours' counts and shares take in part of that weight.", "The d shell of La is wide enough to take in part of the neighbours' states, so its weight in the filled states and at the Fermi level can be too high.", "The f shell of La is empty in the free atom, so its count is mixed in from other states, and its weight in the filled states and at the Fermi level depends much on the projection.", "These states are calculated without spin–orbit coupling, which would split Sb 5p.", "The remaining notes are on the crystal's structure and ground state.", "r²SCAN can give a metal moments that are too large, or that the real one lacks, and can choose the wrong order."], "values": {"filled_shells": {"La 5d": {"electrons_per_atom": 2.2, "centre_eV": -2.32, "lower_mark_eV": -6.9, "upper_mark_eV": -0.4}, "La 4f": {"electrons_per_atom": 0.2, "centre_eV": -1.74, "lower_mark_eV": -4.7, "upper_mark_eV": -0.2}, "Ti 3d": {"electrons_per_atom": 2.7, "centre_eV": -1.83, "lower_mark_eV": -4.6, "upper_mark_eV": -0.3}, "Pd 4d": {"electrons_per_atom": 9.3, "centre_eV": -3.64, "lower_mark_eV": -5.0, "upper_mark_eV": -1.9}, "Sb 5s": {"electrons_per_atom": 1.5, "centre_eV": -10.22, "lower_mark_eV": -10.9, "upper_mark_eV": -5.8}, "Sb 5p": {"electrons_per_atom": 3.6, "centre_eV": -3.55, "lower_mark_eV": -5.5, "upper_mark_eV": -0.8}}, "states_at_the_fermi_level_per_eV_per_atom": 0.41, "mean_states_per_eV_per_atom_in_ranges_from_the_fermi_level": {"−1.5 to 0 eV": 0.63, "−0.3 to 0 eV": 0.48, "0 to 0.3 eV": 0.45, "0 to 1.5 eV": 0.7}, "shares_at_the_fermi_level_percent": {"La 5d": 26, "Ti 3d": 21, "Sb 5p": 20, "Pd 4d": 19, "La 4f": 4, "Sb 5s": 1, "the rest": 9}, "states_at_the_fermi_level_per_eV_per_atom_of_its_element": {"La 5d": 0.53, "La 4f": 0.086, "Ti 3d": 0.88, "Pd 4d": 0.2, "Sb 5s": 0.015, "Sb 5p": 0.27}}, "structure": {"cell": {"a": 4.493, "c": 10.977}, "sites": [["La", "2g", 0, 0.5, 0.2633], ["Ti", "1a", 0, 0, 0], ["Pd", "1c", 0.5, 0.5, 0.5], ["Pd", "1d", 0, 0, 0.5], ["Pd", "2g", 0, 0.5, 0.8739], ["Sb", "1b", 0.5, 0.5, 0], ["Sb", "2g", 0, 0.5, 0.6342]], "relaxed_in": "r²SCAN", "starting_structure": "a calculated one from the Alexandria database"}, "ground_state": {"method": "r²SCAN", "program": "our DFT code", "energy_above_hull_meV_per_atom": 93, "magnetic_order": "ferromagnetic"}, "notes_on_the_results": {"notes": ["Within 1.5 eV of the Fermi level the density of states, per eV and atom and averaged over about 0.1 eV, is highest (0.96) at +1.15 eV. Within 1.5 eV of the Fermi level it is lowest (0.40) at +0.05 eV."]}, "run_times": {"this_property": ["Our DFT code, r²SCAN single point with density of states, 2 runs (10 atoms, 1,350-point k-mesh for the density of states, spin-polarised): 58 s (256 k-points) and 3.1 min (720 k-points) on 16 vCPUs."]}}